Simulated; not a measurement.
{"material": "amorphous Al₂Be₂O₅ on monolayer MoS₂", "family": "amorphous insulators on monolayer channels", "design": {"channel": "MoS2", "host": "Al", "guest": "Be", "share": 0.5, "nitrogen": 0}, "what": "one periodic stack of amorphous Al₂Be₂O₅ and monolayer MoS₂, with two interfaces", "formula": "Al32Be32Mo12H8O84S24", "method": "A stack is periodic, with one perfect trigonal prismatic sheet of 12 formula units between the two faces of a film of the insulator. The film was melted and quenched alone by the learned potential PET-MAD, with every mass set to 25 u, and four hydrogens on each face, which extra anions balance (two H₂O in an oxide). Restraints kept it within 21 Å, the anions apart, and each hydrogen on an anion near its face. That potential, with D3's dispersion, laid the sheet on the film and set the stack's height. Then r²SCAN+rVV10 relaxed its atoms for up to about eight steps at Γ, and r²SCAN at one other k-point lined up the sheet and the film's middle by the potentials at their atoms. The insulator's edges are medians over 6 cells of the glass alone, which PET-MAD quenched and r²SCAN relaxed. They are from PBE0 with 1/ε∞ of exact exchange, in one snapshot of PET-MAD's zero-point and 300 K vibrations. The sheet is cut from the 2H crystal, as r²SCAN+rVV10 relaxes that. Its edges are the free sheet's in HSE06, each moved as spin–orbit coupling moves r²SCAN's. The code is our DFT code, but for the crystal, the spin–orbit shifts and the glass's ε∞, which are VASP's.", "check_against_measurements": {"summary": "This method failed its check, against 20 barriers for holes by photoemission on MoS₂ and WS₂ of one or more layers. A change of insulator was 1.31 eV off (root mean square), where 0.5 was allowed and predicting no change gives 1.28. The values were 1.0 eV off, and the worst, one each of TiO₂ and ZnO, 2.5 eV. Three changes of channel on silica were 0.95 eV off, against 0.57. Six conduction edges by internal photoemission were from 0.4 eV too low to 1.4 eV too high. These figures are from before hydrogen was tethered to the anions in the melt. The channel's gap, which the barrier for electrons subtracts, is unchecked, as are the density, the permittivity and the bonds.", "properties": {}}, "caveats": ["The barriers rest on the dipoles of the film's faces, which the potential and the assumed amount of hydrogen set, and the standard errors leave that out. The potential feels no long-range field, and nothing keeps a film unpolarised. So a stack's barriers are for the film's middle, between faces whose own can differ by 2 eV. An insulator that is grown on a sheet may meet it quite differently, and its screening of the sheet's gap isn't included.", "A stack has a gap if r²SCAN gives it over 0.3 eV at its one k-point. The others are averaged in, and the mean is unsound if they are the majority.", "By our own rule, a cell is partly crystallised if its cations' strongest Bragg peak is over half a perfect crystal's. Glassy ones have 0.15 to 0.4 of it, and some lie between.", "The hybrid's gaps of these glasses can miss those of real films by about 2 eV either way. Silica's is 9.9 eV against a measured 8.9 (Afanas'ev and Stesmans, 2000).", "The quick quench leaves defects in some films, such as molecules of water, or silicon with under four anions."], "against_photoemission": "This very pair wasn't compared. In the check's Al₂O₃ on monolayer MoS₂, the insulator's conduction edge over the channel's valence edge is 0.31 eV above one group's measured value, and the barrier for holes is 0.61 eV below one group's measured value. In the check's Al₂O₃ on multilayer MoS₂, the barrier for holes is within 0.1 eV of the median of 2 series of measurements (whose values span 0.0 eV). In the check's Al₀.₅₇Hf₀.₄₃O₁.₇₂ on multilayer MoS₂, the barrier for holes is 0.18 eV below one group's measured value. In the check's Al₀.₇₁Hf₀.₂₉O₁.₆₅ on multilayer MoS₂, the barrier for holes is 0.25 eV below one group's measured value. This design may miss by another amount.", "this_stack": {"electron_barrier_ev": 2.512, "hole_barrier_ev": 3.061, "r2scan_gap_at_one_k_point_ev": 1.972}, "mean_of_all_stacks": {"electron_barrier_ev": 2.913, "hole_barrier_ev": 2.667, "percent_with_a_gap": 100.0}, "partly_crystallised": false, "strongest_bragg_peak_of_the_cations": 0.197, "closest_pair_across_without_hydrogen": {"atoms": "S–Be", "angstrom": 2.54}, "hydrogens_on_no_anion": 0, "oxygens_with_two_or_more_hydrogens": 0, "quench_ps": 15.3, "structure_from_learned_potential": {"lattice_angstrom": [[11.0, 0.0, 0.0], [-5.5, 9.526, 0.0], [0.0, 0.0, 24.86]], "sites_fractional": [["Mo", 0.1707, 0.666, 0.0645], ["S", 0.8379, 0.3321, 0.0044], ["S", 0.8366, 0.3328, 0.1267], ["Mo", 0.3362, 0.9988, 0.0642], ["S", 0.0035, 0.6649, 0.002], ["S", 0.0046, 0.6679, 0.127], ["Mo", 0.1712, 0.1656, 0.0641], ["S", 0.8359, 0.8318, 0.002], ["S", 0.8375, 0.8334, 0.127], ["Mo", 0.3369, 0.4995, 0.0649], ["S", 0.0042, 0.1662, 0.0019], ["S", 0.005, 0.1644, 0.1259], ["Mo", 0.5028, 0.8321, 0.0646], ["S", 0.1701, 0.4986, 0.002], ["S", 0.171, 0.5003, 0.1275], ["Mo", 0.5031, 0.3326, 0.065], ["S", 0.1705, 0.9997, 0.0015], ["S", 0.1704, 0.9993, 0.1266], ["Mo", 0.6697, 0.6668, 0.0651], ["S", 0.3378, 0.3336, 0.0022], ["S", 0.3364, 0.3326, 0.1273], ["Mo", 0.8367, 0.9984, 0.0644], ["S", 0.5032, 0.6657, 0.0022], ["S", 0.5031, 0.6667, 0.1274], ["Mo", 0.6687, 0.1646, 0.0652], ["S", 0.3364, 0.8319, 0.0018], ["S", 0.3368, 0.8331, 0.1269], ["Mo", 0.8368, 0.5006, 0.065], ["S", 0.5039, 0.1669, 0.0022], ["S", 0.502, 0.1649, 0.1275], ["Mo", 0.0038, 0.8331, 0.0641], ["S", 0.6697, 0.5005, 0.0029], ["S", 0.6699, 0.5002, 0.1276], ["Mo", 0.0055, 0.3325, 0.0649], ["S", 0.6694, 0.9995, 0.0025], ["S", 0.6698, 0.9986, 0.1272], ["Al", 0.1643, 0.4469, 0.3549], ["O", 0.3315, 0.507, 0.3271], ["O", 0.7486, 0.5472, 0.5327], ["O", 0.4586, 0.8649, 0.6953], ["Be", 0.7416, 0.2195, 0.3676], ["O", 0.3955, 0.4698, 0.7508], ["O", 0.8929, 0.2097, 0.2338], ["O", 0.261, 0.203, 0.7908], ["Be", 0.3891, 0.406, 0.8691], ["O", 0.7289, 0.01, 0.6911], ["Al", 0.9648, 0.334, 0.5905], ["Al", 0.483, 0.5803, 0.5756], ["Al", 0.6191, 0.0076, 0.8479], ["O", 0.2959, 0.4846, 0.5881], ["O", 0.4884, 0.6708, 0.4158], ["Al", 0.6638, 0.0017, 0.538], ["O", 0.9177, 0.2712, 0.8946], ["O", 0.1167, 0.0448, 0.3183], ["O", 0.2256, 0.3296, 0.8761], ["Al", 0.3699, 0.5477, 0.4641], ["O", 0.1946, 0.4683, 0.4246], ["Be", 0.7037, 0.3448, 0.3104], ["O", 0.8488, 0.4479, 0.6979], ["Al", 0.966, 0.0234, 0.5864], ["O", 0.8523, 0.8113, 0.3451], ["Be", 0.6001, 0.8962, 0.7341], ["O", 0.0637, 0.1002, 0.5276], ["Al", 0.2271, 0.4832, 0.8515], ["O", 0.2943, 0.2748, 0.3762], ["Be", 0.0739, 0.6447, 0.3892], ["Al", 0.9679, 0.5899, 0.6616], ["O", 0.4597, 0.8501, 0.866], ["O", 0.7926, 0.5097, 0.3203], ["O", 0.8232, 0.0244, 0.3343], ["O", 0.4604, 0.162, 0.5473], ["O", 0.7516, 0.359, 0.4508], ["O", 0.301, 0.7532, 0.6006], ["O", 0.4743, 0.1598, 0.8001], ["Be", 0.0073, 0.282, 0.7851], ["Al", 0.3621, 0.7181, 0.7362], ["Al", 0.0827, 0.0266, 0.4677], ["O", 0.1477, 0.4281, 0.7863], ["O", 0.261, 0.7692, 0.7759], ["Be", 0.6947, 0.4958, 0.5963], ["Al", 0.6219, 0.197, 0.5771], ["O", 0.5409, 0.1158, 0.447], ["Be", 0.4722, 0.5907, 0.7891], ["O", 0.6399, 0.1603, 0.877], ["O", 0.5632, 0.7565, 0.6061], ["O", 0.7442, 0.395, 0.9065], ["Be", 0.1339, 0.1634, 0.3557], ["Be", 0.0703, 0.7521, 0.4829], ["O", 0.0643, 0.6285, 0.451], ["Be", 0.1591, 0.2207, 0.8285], ["Al", 0.5025, 0.6417, 0.3459], ["O", 0.5555, 0.4978, 0.613], ["O", 0.573, 0.0158, 0.5984], ["O", 0.6209, 0.2522, 0.3585], ["O", 0.0029, 0.1612, 0.8188], ["O", 0.8553, 0.8329, 0.5762], ["O", 0.8326, 0.2804, 0.3161], ["Be", 0.7228, 0.8358, 0.5957], ["O", 0.0244, 0.0871, 0.4148], ["O", 0.2486, 0.9694, 0.5986], ["O", 0.6056, 0.7816, 0.308], ["O", 0.8683, 0.2535, 0.7603], ["Al", 0.471, 0.8487, 0.6277], ["O", 0.9995, 0.8404, 0.4612], ["Al", 0.892, 0.6976, 0.5622], ["Al", 0.6952, 0.4747, 0.468], ["O", 0.0799, 0.5468, 0.345], ["O", 0.7979, 0.2406, 0.623], ["Al", 0.7847, 0.352, 0.7566], ["Be", 0.7387, 0.1149, 0.7381], ["Al", 0.8517, 0.7828, 0.4155], ["O", 0.2671, 0.098, 0.4644], ["O", 0.5232, 0.351, 0.4463], ["O", 0.7611, 0.871, 0.4409], ["Be", 0.2424, 0.444, 0.7335], ["O", 0.0625, 0.0209, 0.6473], ["Be", 0.7134, 0.205, 0.4624], ["O", 0.4585, 0.315, 0.8685], ["Al", 0.1865, 0.305, 0.5479], ["O", 0.2938, 0.6368, 0.4997], ["Al", 0.9171, 0.184, 0.3023], ["Al", 0.345, 0.2759, 0.442], ["Be", 0.5969, 0.7644, 0.4632], ["Be", 0.3271, 0.1258, 0.5805], ["O", 0.0118, 0.7571, 0.2627], ["O", 0.2235, 0.902, 0.8651], ["O", 0.7245, 0.4135, 0.8043], ["Al", 0.8454, 0.0398, 0.4055], ["O", 0.7649, 0.9938, 0.8755], ["O", 0.2835, 0.2361, 0.5948], ["Be", 0.5069, 0.3611, 0.6464], ["O", 0.3105, 0.8824, 0.5061], ["Be", 0.7403, 0.0747, 0.6369], ["Be", 0.3856, 0.7955, 0.4999], ["O", 0.7884, 0.003, 0.5861], ["O", 0.7512, 0.6028, 0.4176], ["O", 0.6357, 0.0081, 0.7794], ["Be", 0.8417, 0.3223, 0.2509], ["O", 0.0451, 0.2289, 0.6063], ["Be", 0.5892, 0.2621, 0.4178], ["Be", 0.3891, 0.4021, 0.3415], ["Be", 0.2126, 0.8385, 0.7348], ["O", 0.2613, 0.5767, 0.6935], ["Al", 0.1635, 0.9369, 0.6604], ["O", 0.4253, 0.2719, 0.6955], ["Be", 0.3269, 0.3089, 0.7399], ["Al", 0.2715, 0.7791, 0.8495], ["Be", 0.7882, 0.2782, 0.8991], ["O", 0.0781, 0.2709, 0.333], ["Al", 0.4586, 0.1483, 0.7307], ["O", 0.424, 0.5575, 0.8492], ["Al", 0.3988, 0.0603, 0.487], ["O", 0.2988, 0.3653, 0.4899], ["O", 0.5509, 0.8665, 0.4974], ["Al", 0.2283, 0.5772, 0.6244], ["O", 0.642, 0.2076, 0.7126], ["Be", 0.9086, 0.1478, 0.8663], ["Al", 0.6071, 0.2975, 0.8515], ["O", 0.6882, 0.3025, 0.2472], ["O", 0.8468, 0.608, 0.6229], ["O", 0.6346, 0.333, 0.6209], ["O", 0.5486, 0.5043, 0.3436], ["O", 0.0441, 0.5039, 0.6213], ["Al", 0.0256, 0.8691, 0.3192], ["O", 0.0634, 0.743, 0.5458], ["Be", 0.7002, 0.5431, 0.357], ["Al", 0.1203, 0.515, 0.4777], ["O", 0.0922, 0.761, 0.6873], ["Be", 0.7535, 0.866, 0.3216], ["O", 0.1889, 0.2957, 0.7067], ["O", 0.0531, 0.3779, 0.5271], ["O", 0.785, 0.1562, 0.4171], ["Be", 0.7339, 0.3136, 0.6649], ["O", 0.2884, 0.993, 0.7138], ["Al", 0.1674, 0.2096, 0.6496], ["O", 0.5171, 0.7374, 0.7636], ["O", 0.0452, 0.7446, 0.3576], ["Be", 0.3726, 0.2001, 0.8245], ["O", 0.5305, 0.6203, 0.5074], ["O", 0.9607, 0.4876, 0.2442], ["O", 0.726, 0.1777, 0.5246], ["Be", 0.2287, 0.8349, 0.5645], ["Al", 0.9726, 0.5966, 0.3027], ["O", 0.2025, 0.6147, 0.8758], ["H", 0.9364, 0.2007, 0.2016], ["H", 0.673, 0.3613, 0.2229], ["H", 0.0422, 0.5092, 0.2231], ["H", 0.9923, 0.7578, 0.2251], ["H", 0.1841, 0.9005, 0.8997], ["H", 0.4707, 0.7674, 0.8681], ["H", 0.8121, 0.489, 0.8961], ["H", 0.7531, 0.9707, 0.9133]]}, "structure_after_r2scan": {"lattice_angstrom": [[11.0, 0.0, 0.0], [-5.5, 9.526, 0.0], [0.0, 0.0, 24.86]], "sites_fractional": [["Mo", 0.1321, 0.6219, 0.0625], ["S", 0.7979, 0.2874, 0.0016], ["S", 0.7991, 0.2894, 0.1252], ["Mo", 0.2992, 0.9552, 0.063], ["S", 0.9651, 0.6216, 0.9995], ["S", 0.9658, 0.6236, 0.1251], ["Mo", 0.1336, 0.1223, 0.0626], ["S", 0.7976, 0.7882, 0.9999], ["S", 0.7995, 0.7892, 0.1257], ["Mo", 0.2987, 0.4552, 0.0629], ["S", 0.9665, 0.1227, 0.9998], ["S", 0.9668, 0.1214, 0.1247], ["Mo", 0.4649, 0.788, 0.063], ["S", 0.1323, 0.4551, 0.9995], ["S", 0.1323, 0.4559, 0.1257], ["Mo", 0.4657, 0.2886, 0.0637], ["S", 0.1333, 0.9556, 0.9997], ["S", 0.1322, 0.9551, 0.1254], ["Mo", 0.6316, 0.6221, 0.0634], ["S", 0.3008, 0.2892, 0.0003], ["S", 0.2986, 0.2886, 0.126], ["Mo", 0.7985, 0.9552, 0.0628], ["S", 0.4652, 0.6216, 0.0], ["S", 0.4647, 0.6218, 0.126], ["Mo", 0.631, 0.1211, 0.0635], ["S", 0.2989, 0.7887, 0.9999], ["S", 0.2982, 0.788, 0.1257], ["Mo", 0.7985, 0.4562, 0.0629], ["S", 0.4657, 0.1225, 0.0002], ["S", 0.4649, 0.1211, 0.1264], ["Mo", 0.9655, 0.7891, 0.0623], ["S", 0.631, 0.4557, 0.0008], ["S", 0.6325, 0.4559, 0.1264], ["Mo", 0.9664, 0.2891, 0.0627], ["S", 0.631, 0.9551, 0.0004], ["S", 0.6318, 0.9545, 0.1261], ["Al", 0.1695, 0.4557, 0.3557], ["O", 0.3363, 0.5152, 0.3275], ["O", 0.7553, 0.5575, 0.533], ["O", 0.4732, 0.881, 0.6972], ["Be", 0.7459, 0.2277, 0.3673], ["O", 0.4111, 0.4838, 0.7497], ["O", 0.903, 0.2207, 0.234], ["O", 0.2771, 0.2187, 0.7919], ["Be", 0.405, 0.4181, 0.8693], ["O", 0.748, 0.0171, 0.6915], ["Al", 0.973, 0.3448, 0.5919], ["Al", 0.4897, 0.5909, 0.5763], ["Al", 0.6385, 0.0214, 0.85], ["O", 0.3027, 0.495, 0.5889], ["O", 0.4928, 0.679, 0.416], ["Al", 0.669, 0.0092, 0.5393], ["O", 0.9397, 0.2946, 0.8913], ["O", 0.1191, 0.0535, 0.3174], ["O", 0.241, 0.3431, 0.8771], ["Al", 0.3752, 0.5564, 0.4648], ["O", 0.1991, 0.4762, 0.4253], ["Be", 0.7088, 0.3545, 0.3101], ["O", 0.8538, 0.454, 0.6975], ["Al", 0.9735, 0.0345, 0.5875], ["O", 0.8571, 0.8193, 0.3459], ["Be", 0.6119, 0.9086, 0.7351], ["O", 0.0695, 0.1101, 0.5283], ["Al", 0.2429, 0.4979, 0.8533], ["O", 0.2999, 0.2821, 0.3765], ["Be", 0.0808, 0.6543, 0.3894], ["Al", 0.9734, 0.5983, 0.6628], ["O", 0.4761, 0.8654, 0.8655], ["O", 0.7983, 0.5186, 0.3202], ["O", 0.8279, 0.0322, 0.3346], ["O", 0.464, 0.1677, 0.5475], ["O", 0.7549, 0.3664, 0.4512], ["O", 0.3084, 0.7645, 0.6021], ["O", 0.4853, 0.1671, 0.8004], ["Be", 0.0279, 0.3011, 0.7849], ["Al", 0.373, 0.7319, 0.7371], ["Al", 0.0875, 0.0357, 0.4686], ["O", 0.1667, 0.4464, 0.7876], ["O", 0.2717, 0.7821, 0.7771], ["Be", 0.7013, 0.5061, 0.5965], ["Al", 0.6265, 0.2052, 0.5768], ["O", 0.5437, 0.1243, 0.4461], ["Be", 0.486, 0.6035, 0.7889], ["O", 0.6573, 0.174, 0.8787], ["O", 0.5705, 0.7675, 0.6072], ["O", 0.7656, 0.4154, 0.9044], ["Be", 0.1393, 0.1718, 0.3556], ["Be", 0.0748, 0.7598, 0.4832], ["O", 0.0704, 0.6373, 0.4511], ["Be", 0.1747, 0.2348, 0.8295], ["Al", 0.5073, 0.65, 0.3461], ["O", 0.5625, 0.5088, 0.6136], ["O", 0.5809, 0.0259, 0.6004], ["O", 0.6264, 0.2622, 0.3581], ["O", 0.019, 0.1759, 0.8181], ["O", 0.8632, 0.8431, 0.5779], ["O", 0.838, 0.2879, 0.316], ["Be", 0.7311, 0.8466, 0.5977], ["O", 0.0292, 0.0952, 0.4152], ["O", 0.2519, 0.9778, 0.5991], ["O", 0.6112, 0.788, 0.3073], ["O", 0.8906, 0.2664, 0.7561], ["Al", 0.478, 0.859, 0.6293], ["O", 0.0045, 0.8491, 0.4619], ["Al", 0.899, 0.7076, 0.563], ["Al", 0.7004, 0.4835, 0.4686], ["O", 0.0867, 0.5567, 0.3448], ["O", 0.8047, 0.2502, 0.6228], ["Al", 0.7872, 0.3472, 0.7537], ["Be", 0.7864, 0.1124, 0.7426], ["Al", 0.8566, 0.7909, 0.4163], ["O", 0.2715, 0.1063, 0.4648], ["O", 0.5284, 0.3612, 0.4463], ["O", 0.7657, 0.8793, 0.4411], ["Be", 0.2574, 0.4591, 0.7336], ["O", 0.0694, 0.0319, 0.6486], ["Be", 0.7154, 0.2112, 0.4622], ["O", 0.4751, 0.3271, 0.8689], ["Al", 0.1932, 0.3153, 0.5487], ["O", 0.2989, 0.645, 0.5003], ["Al", 0.9228, 0.1917, 0.3026], ["Al", 0.35, 0.2843, 0.4426], ["Be", 0.6017, 0.7728, 0.4638], ["Be", 0.3309, 0.1341, 0.5805], ["O", 0.0161, 0.7654, 0.2629], ["O", 0.2387, 0.9166, 0.8669], ["O", 0.7388, 0.416, 0.8031], ["Al", 0.8507, 0.0488, 0.4061], ["O", 0.7863, 0.0128, 0.8785], ["O", 0.2899, 0.2461, 0.5953], ["Be", 0.5125, 0.3707, 0.6461], ["O", 0.3167, 0.891, 0.507], ["Be", 0.7495, 0.0866, 0.6383], ["Be", 0.3911, 0.8036, 0.5009], ["O", 0.7958, 0.0131, 0.5867], ["O", 0.7565, 0.6109, 0.4179], ["O", 0.6691, 0.0214, 0.782], ["Be", 0.8476, 0.3309, 0.251], ["O", 0.053, 0.2397, 0.6077], ["Be", 0.5936, 0.2716, 0.4177], ["Be", 0.3941, 0.4109, 0.3421], ["Be", 0.2185, 0.8481, 0.7359], ["O", 0.2739, 0.5909, 0.6941], ["Al", 0.1681, 0.9454, 0.6614], ["O", 0.4288, 0.2804, 0.6951], ["Be", 0.3384, 0.3218, 0.7399], ["Al", 0.2866, 0.794, 0.8505], ["Be", 0.8079, 0.2968, 0.8996], ["O", 0.0833, 0.2798, 0.3337], ["Al", 0.4648, 0.1579, 0.7305], ["O", 0.4393, 0.5692, 0.8491], ["Al", 0.403, 0.0675, 0.4869], ["O", 0.3046, 0.3743, 0.4905], ["O", 0.5564, 0.8751, 0.4983], ["Al", 0.2361, 0.588, 0.6253], ["O", 0.6427, 0.2188, 0.71], ["Be", 0.9285, 0.1662, 0.8668], ["Al", 0.6227, 0.3081, 0.8516], ["O", 0.6945, 0.3124, 0.2469], ["O", 0.8534, 0.6166, 0.6234], ["O", 0.6403, 0.343, 0.6194], ["O", 0.5539, 0.5126, 0.3436], ["O", 0.0522, 0.5143, 0.6226], ["Al", 0.0306, 0.8776, 0.3196], ["O", 0.0695, 0.7508, 0.546], ["Be", 0.7055, 0.5515, 0.3574], ["Al", 0.1253, 0.5235, 0.4784], ["O", 0.0984, 0.7695, 0.6886], ["Be", 0.7584, 0.8737, 0.3221], ["O", 0.1971, 0.308, 0.7081], ["O", 0.0588, 0.3867, 0.528], ["O", 0.7885, 0.164, 0.4166], ["Be", 0.7378, 0.3233, 0.6638], ["O", 0.2942, 0.0021, 0.7144], ["Al", 0.176, 0.2209, 0.651], ["O", 0.5276, 0.7505, 0.7645], ["O", 0.0513, 0.754, 0.358], ["Be", 0.3874, 0.2115, 0.8252], ["O", 0.5361, 0.6299, 0.508], ["O", 0.9673, 0.496, 0.2442], ["O", 0.7272, 0.1831, 0.5242], ["Be", 0.2343, 0.8441, 0.5652], ["Al", 0.9786, 0.6059, 0.3029], ["O", 0.2207, 0.6306, 0.8777], ["H", 0.9374, 0.2024, 0.2012], ["H", 0.6801, 0.3714, 0.2223], ["H", 0.0538, 0.5135, 0.2278], ["H", 0.9945, 0.766, 0.2255], ["H", 0.1902, 0.91, 0.8997], ["H", 0.4856, 0.7816, 0.8673], ["H", 0.8318, 0.5037, 0.8884], ["H", 0.7762, 0.9891, 0.9161]]}, "definitions": "The barrier for holes is the channel's valence edge less the insulator's, and that for electrons is the insulator's conduction edge less the channel's. By our own rule, the glass's valence edge passes over one filled level for every 20 anions, which in oxides usually puts it 0.2 to 0.7 eV under the highest, and with nitrogen can put it further. Its conduction edge passes over up to as many empty levels that are spread over fewer than ten atoms.", "run_times": ["r²SCAN and HSE06 on the channel in our DFT code, 2 runs (3 to 12 atoms): 8 to 30 s each on 16 vCPUs (AMD EPYC, Intel Xeon).", "melt, quench and vibrations of the glass with PET-MAD, 6 runs (135 atoms): 2,128 to 3,064 s each on 4 vCPUs (AMD EPYC).", "r²SCAN relaxation of the glass in our DFT code, 6 runs (135 atoms): 170 to 282 s each on 16 vCPUs (AMD EPYC, Intel Xeon).", "levels of the glass in our DFT code, once with HSE06 and twice with dielectric-dependent PBE0, 6 runs (135 atoms): 142 to 281 s each on 16 vCPUs (AMD EPYC, Intel Xeon).", "melt and quench of the film with PET-MAD, 16 runs (156 atoms): 2,187 to 2,995 s each on 4 vCPUs (AMD EPYC).", "relaxation of the sheet on the film with PET-MAD and D3, 16 runs (192 atoms): 535 to 878 s each on 4 vCPUs (AMD EPYC).", "r²SCAN+rVV10 relaxation of the stack in our DFT code, 16 runs (192 atoms): 55 to 105 s each on 16 vCPUs (AMD EPYC, Intel Xeon)."]}